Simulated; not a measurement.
{"material": "Si₀.₇₅Ge₀.₂₅/Si₀.₄₀₆₂₅Ge₀.₅₉₃₇₅ on Si₀.₂₅Ge₀.₇₅(001)", "family": "junctions of silicon, germanium and tin", "design": {"substrate": "Si0.25Ge0.75", "face": "001", "first": "Si0.75Ge0.25", "second": "Si0.40625Ge0.59375"}, "junction": "Si₀.₇₅Ge₀.₂₅/Si₀.₄₀₆₂₅Ge₀.₅₉₃₇₅ on Si₀.₂₅Ge₀.₇₅(001)", "substrate": "Si0.25Ge0.75", "face": "001", "method": "VASP. Each layer is strained to the substrate's lattice and relaxed in r²SCAN+rVV10. Its band edges are HSE06's, plus the shift that spin–orbit coupling gives the valence edge in r²SCAN. A superlattice of the two, relaxed in r²SCAN, lines them up. An alloy's conduction edge is the centre of its lowest unfolded valley. Its valence edge comes from the centre of its cell's three top levels, split again by the standard three-band formula, with its parents' calculated splitting under this strain and the cell's own strength of spin–orbit coupling.", "check_against_measurements": {"summary": "Against 19 measured junctions on (001), the barrier for holes missed by 0.10 eV on average, which passed narrowly. Most were measured by only one laboratory each, 17 have pure silicon as one side, and only three differ in tin, by up to 10%. The four barriers for electrons all join silicon to alloys with at most 35% germanium, so those in germanium-rich or tin alloys are unchecked, as are junctions of germanium with its tin alloys, the (110) face and the gaps.", "properties": {"barrier for holes": {"bar": "met", "least_change_taken_as_resolved": "0.2 eV"}, "barrier for electrons": {"bar": "missed, with only four measured junctions against the six needed, though those were 0.05 eV off on average", "least_change_taken_as_resolved": "0.2 eV"}}}, "limits": "The atoms are at rest and the interfaces abrupt. Each layer is taken as coherent and uniform, whether or not it could be grown so. This method's gaps are mostly too small, by up to about 0.3 eV in cubic III–V compounds, 0.5 in cubic II–VI ones and 0.9 in ZnO, so it can close a narrow gap that is really open. Against the centre of the top levels in cells of 256 atoms, in r²SCAN without spin–orbit coupling, an alloy's valence edge was mostly within 0.04 eV, but up to 0.12 too low in alloys of very unlike anions, whose highest, partly localised level lay up to 0.18 above it. The small cell also mixes the valleys, so the conduction edge can lie 0.3 eV above the cell's lowest level, and is then uncertain by about 0.1.", "definition": "A barrier is the step in energy that a carrier meets in passing from the first layer into the second, as the mean of the superlattice's two interfaces. For electrons it is the second layer's conduction edge less the first's, and for holes the first layer's valence edge less the second's.", "barriers_eV": {"HSE06": {"electrons": 0.329, "holes": -0.139}, "HSE06 with spin–orbit coupling": {"electrons": 0.329, "holes": -0.173}}, "alignment_as_calculated": "of type II, with electrons in the first layer and holes in the second, whose edges lie 0.53 eV apart, though its smaller barrier is near enough to zero for the method's error to change the type", "first_layer": {"material": "Si0.75Ge0.25", "cell": "one special quasirandom structure of 32 atoms", "unstrained_a_by_Vegards_law_A": 5.486, "mean_strain_in_plane_percent": 2.01, "strain_along_growth_axis_percent": -1.72, "mean_tensile_stress_in_plane_GPa": 3.5, "mean_bond_lengths_A": {"Ge–Ge": 2.45, "Si–Ge": 2.41, "Si–Si": 2.377}, "band_gap_eV": {"HSE06": 0.713, "HSE06 with spin–orbit coupling": 0.704}, "HSE06_valleys_above_conduction_edge_eV": {"Δ": [0.35, 0.36, 0.0], "X": [0.43, 0.46, 0.16], "L": [0.82, 0.83, 0.82, 0.83], "Γ": [2.16]}, "splitting_of_top_two_valence_bands_from_its_parents_under_this_strain_eV": 0.227, "small_cells_own_highest_level_above_the_valence_edge_eV": 0.003, "structure_before_relaxing": {"cell_A": [[7.914, 0.0, 0.0], [0.0, 7.914, 0.0], [0.0, 0.0, 10.769]], "symbols": ["Si", "Si", "Si", "Ge", "Ge", "Si", "Si", "Si", "Si", "Si", "Si", "Si", "Ge", "Si", "Ge", "Si", "Si", "Si", "Si", "Si", "Ge", "Si", "Si", "Si", "Si", "Ge", "Ge", "Si", "Si", "Ge", "Si", "Si"], "positions_A": [[0.0, 0.0, 0.673], [1.978, 0.0, 2.019], [1.978, 1.978, 3.365], [0.0, 1.978, 4.712], [0.0, 0.0, 6.058], [1.978, 0.0, 7.404], [1.978, 1.978, 8.75], [0.0, 1.978, 10.096], [0.0, 3.957, 0.673], [1.978, 3.957, 2.019], [1.978, 5.935, 3.365], [0.0, 5.935, 4.712], [0.0, 3.957, 6.058], [1.978, 3.957, 7.404], [1.978, 5.935, 8.75], [0.0, 5.935, 10.096], [3.957, 0.0, 0.673], [5.935, 0.0, 2.019], [5.935, 1.978, 3.365], [3.957, 1.978, 4.712], [3.957, 0.0, 6.058], [5.935, 0.0, 7.404], [5.935, 1.978, 8.75], [3.957, 1.978, 10.096], [3.957, 3.957, 0.673], [5.935, 3.957, 2.019], [5.935, 5.935, 3.365], [3.957, 5.935, 4.712], [3.957, 3.957, 6.058], [5.935, 3.957, 7.404], [5.935, 5.935, 8.75], [3.957, 5.935, 10.096]]}, "structure_after_relaxing": {"cell_A": [[7.914, 0.0, 0.0], [0.0, 7.914, 0.0], [0.0, 0.0, 10.783]], "symbols": ["Si", "Si", "Si", "Ge", "Ge", "Si", "Si", "Si", "Si", "Si", "Si", "Si", "Ge", "Si", "Ge", "Si", "Si", "Si", "Si", "Si", "Ge", "Si", "Si", "Si", "Si", "Ge", "Ge", "Si", "Si", "Ge", "Si", "Si"], "positions_A": [[0.003, 0.008, 0.68], [1.986, -0.003, 2.011], [2.006, 1.978, 3.327], [0.003, 1.969, 4.67], [0.005, -0.021, 6.095], [1.983, 0.024, 7.445], [1.983, 1.977, 8.771], [0.01, 1.976, 10.109], [0.023, 3.951, 0.653], [1.982, 3.96, 2.003], [1.982, 5.936, 3.349], [0.032, 5.942, 4.699], [0.027, 3.975, 6.064], [2.007, 3.932, 7.422], [1.988, 5.936, 8.778], [-0.017, 5.939, 10.136], [3.953, 0.004, 0.675], [5.927, 0.025, 1.999], [5.906, 1.957, 3.354], [3.952, 1.996, 4.691], [3.952, 0.007, 6.072], [5.931, -0.003, 7.46], [5.932, 1.958, 8.796], [3.948, 1.972, 10.114], [3.933, 3.954, 0.648], [5.932, 3.931, 1.99], [5.931, 5.957, 3.377], [3.924, 5.918, 4.719], [3.932, 3.951, 6.044], [5.906, 3.961, 7.439], [5.929, 5.957, 8.804], [3.976, 5.943, 10.141]]}}, "second_layer": {"material": "Si0.40625Ge0.59375", "cell": "one special quasirandom structure of 32 atoms", "unstrained_a_by_Vegards_law_A": 5.561, "mean_strain_in_plane_percent": 0.63, "strain_along_growth_axis_percent": -0.69, "mean_tensile_stress_in_plane_GPa": 1.2, "mean_bond_lengths_A": {"Ge–Ge": 2.446, "Si–Ge": 2.403, "Si–Si": 2.372}, "band_gap_eV": {"HSE06": 0.904, "HSE06 with spin–orbit coupling": 0.86}, "HSE06_valleys_above_conduction_edge_eV": {"Δ": [0.15, 0.15, 0.0], "X": [0.28, 0.26, 0.12], "L": [0.35, 0.35, 0.36, 0.35], "Γ": [1.17]}, "splitting_of_top_two_valence_bands_from_its_parents_under_this_strain_eV": 0.061, "small_cells_own_highest_level_above_the_valence_edge_eV": -0.001, "structure_before_relaxing": {"cell_A": [[7.914, 0.0, 0.0], [0.0, 7.914, 0.0], [0.0, 0.0, 11.057]], "symbols": ["Si", "Si", "Ge", "Ge", "Ge", "Si", "Si", "Ge", "Ge", "Ge", "Ge", "Ge", "Ge", "Si", "Ge", "Ge", "Si", "Ge", "Si", "Ge", "Ge", "Si", "Ge", "Si", "Si", "Ge", "Ge", "Si", "Ge", "Ge", "Si", "Si"], "positions_A": [[0.0, 0.0, 0.691], [1.978, 0.0, 2.073], [1.978, 1.978, 3.455], [0.0, 1.978, 4.837], [0.0, 0.0, 6.219], [1.978, 0.0, 7.601], [1.978, 1.978, 8.983], [0.0, 1.978, 10.366], [0.0, 3.957, 0.691], [1.978, 3.957, 2.073], [1.978, 5.935, 3.455], [0.0, 5.935, 4.837], [0.0, 3.957, 6.219], [1.978, 3.957, 7.601], [1.978, 5.935, 8.983], [0.0, 5.935, 10.366], [3.957, 0.0, 0.691], [5.935, 0.0, 2.073], [5.935, 1.978, 3.455], [3.957, 1.978, 4.837], [3.957, 0.0, 6.219], [5.935, 0.0, 7.601], [5.935, 1.978, 8.983], [3.957, 1.978, 10.366], [3.957, 3.957, 0.691], [5.935, 3.957, 2.073], [5.935, 5.935, 3.455], [3.957, 5.935, 4.837], [3.957, 3.957, 6.219], [5.935, 3.957, 7.601], [5.935, 5.935, 8.983], [3.957, 5.935, 10.366]]}, "structure_after_relaxing": {"cell_A": [[7.914, 0.0, 0.0], [0.0, 7.914, 0.0], [0.0, 0.0, 11.045]], "symbols": ["Si", "Si", "Ge", "Ge", "Ge", "Si", "Si", "Ge", "Ge", "Ge", "Ge", "Ge", "Ge", "Si", "Ge", "Ge", "Si", "Ge", "Si", "Ge", "Ge", "Si", "Ge", "Si", "Si", "Ge", "Ge", "Si", "Ge", "Ge", "Si", "Si"], "positions_A": [[0.025, -0.0, 0.704], [1.99, -0.007, 2.016], [1.986, 1.945, 3.412], [-0.023, 1.969, 4.816], [-0.004, 0.004, 6.277], [1.995, 0.024, 7.62], [2.015, 1.974, 8.964], [0.035, 1.944, 10.342], [-0.005, 3.957, 0.678], [2.015, 3.966, 2.038], [2.013, 5.972, 3.434], [0.014, 5.944, 4.842], [0.027, 3.951, 6.246], [1.991, 3.932, 7.624], [2.008, 5.939, 8.968], [-0.023, 5.97, 10.348], [3.932, 0.004, 0.658], [5.925, 0.026, 2.038], [5.927, 1.973, 3.439], [3.98, 1.965, 4.821], [3.96, -0.025, 6.24], [5.918, -0.028, 7.627], [5.901, 1.945, 8.992], [3.925, 1.972, 10.364], [3.96, 3.954, 0.633], [5.896, 3.93, 2.061], [5.904, 5.94, 3.464], [3.946, 5.947, 4.843], [3.93, 3.978, 6.21], [5.923, 3.987, 7.631], [5.905, 5.969, 8.998], [3.976, 5.944, 10.369]]}}, "superlattice_before_relaxing": {"cell_A": [[7.914, 0.0, 0.0], [0.0, 7.914, 0.0], [0.0, 0.0, 32.743]], "symbols": ["Si", "Si", "Si", "Ge", "Ge", "Si", "Si", "Si", "Si", "Si", "Si", "Si", "Ge", "Si", "Ge", "Si", "Si", "Si", "Si", "Si", "Ge", "Si", "Si", "Si", "Si", "Ge", "Ge", "Si", "Si", "Ge", "Si", "Si", "Si", "Si", "Si", "Ge", "Si", "Si", "Si", "Si", "Si", "Si", "Si", "Si", "Si", "Ge", "Ge", "Si", "Si", "Si", "Ge", "Ge", "Ge", "Si", "Si", "Ge", "Ge", "Ge", "Ge", "Ge", "Ge", "Si", "Ge", "Ge", "Si", "Ge", "Si", "Ge", "Ge", "Si", "Ge", "Si", "Si", "Ge", "Ge", "Si", "Ge", "Ge", "Si", "Si", "Si", "Si", "Ge", "Ge", "Ge", "Ge", "Ge", "Ge", "Si", "Ge", "Si", "Ge", "Si", "Ge", "Ge", "Si"], "positions_A": [[0.003, 0.008, 0.68], [1.986, 7.911, 2.011], [2.006, 1.978, 3.327], [0.003, 1.969, 4.67], [0.005, 7.893, 6.095], [1.983, 0.024, 7.445], [1.983, 1.977, 8.771], [0.01, 1.976, 10.109], [0.023, 3.951, 0.653], [1.982, 3.96, 2.003], [1.982, 5.936, 3.349], [0.032, 5.942, 4.699], [0.027, 3.975, 6.064], [2.007, 3.932, 7.422], [1.988, 5.936, 8.778], [7.897, 5.939, 10.136], [3.953, 0.004, 0.675], [5.927, 0.025, 1.999], [5.906, 1.957, 3.354], [3.952, 1.996, 4.691], [3.952, 0.007, 6.072], [5.931, 7.911, 7.46], [5.932, 1.958, 8.796], [3.948, 1.972, 10.114], [3.933, 3.954, 0.648], [5.932, 3.931, 1.99], [5.931, 5.957, 3.377], [3.924, 5.918, 4.719], [3.932, 3.951, 6.044], [5.906, 3.961, 7.439], [5.929, 5.957, 8.804], [3.976, 5.943, 10.141], [0.003, 0.008, 11.463], [1.986, 7.911, 12.794], [2.006, 1.978, 14.11], [0.003, 1.969, 15.454], [0.023, 3.951, 11.436], [1.982, 3.96, 12.787], [1.982, 5.936, 14.132], [0.032, 5.942, 15.482], [3.953, 0.004, 11.458], [5.927, 0.025, 12.782], [5.906, 1.957, 14.137], [3.952, 1.996, 15.475], [3.933, 3.954, 11.432], [5.932, 3.931, 12.774], [5.931, 5.957, 14.16], [3.924, 5.918, 15.502], [0.025, 7.914, 16.879], [1.99, 7.907, 18.191], [1.986, 1.945, 19.587], [7.891, 1.969, 20.992], [7.91, 0.004, 22.452], [1.995, 0.024, 23.795], [2.015, 1.974, 25.139], [0.035, 1.944, 26.517], [7.909, 3.957, 16.853], [2.015, 3.966, 18.213], [2.013, 5.972, 19.609], [0.014, 5.944, 21.017], [0.027, 3.951, 22.421], [1.991, 3.932, 23.799], [2.008, 5.939, 25.143], [7.891, 5.97, 26.524], [3.932, 0.004, 16.833], [5.925, 0.026, 18.214], [5.927, 1.973, 19.615], [3.98, 1.965, 20.996], [3.96, 7.889, 22.415], [5.918, 7.886, 23.802], [5.901, 1.945, 25.167], [3.925, 1.972, 26.539], [3.96, 3.954, 16.808], [5.896, 3.93, 18.236], [5.904, 5.94, 19.639], [3.946, 5.947, 21.018], [3.93, 3.978, 22.385], [5.923, 3.987, 23.806], [5.905, 5.969, 25.173], [3.976, 5.944, 26.544], [0.025, 7.914, 27.924], [1.99, 7.907, 29.236], [1.986, 1.945, 30.632], [7.891, 1.969, 32.037], [7.909, 3.957, 27.898], [2.015, 3.966, 29.258], [2.013, 5.972, 30.654], [0.014, 5.944, 32.062], [3.932, 0.004, 27.878], [5.925, 0.026, 29.259], [5.927, 1.973, 30.66], [3.98, 1.965, 32.041], [3.96, 3.954, 27.853], [5.896, 3.93, 29.281], [5.904, 5.94, 30.684], [3.946, 5.947, 32.063]]}, "superlattice_after_relaxing": {"cell_A": [[7.914, 0.0, 0.0], [0.0, 7.914, 0.0], [0.0, 0.0, 32.743]], "symbols": ["Si", "Si", "Si", "Ge", "Ge", "Si", "Si", "Si", "Si", "Si", "Si", "Si", "Ge", "Si", "Ge", "Si", "Si", "Si", "Si", "Si", "Ge", "Si", "Si", "Si", "Si", "Ge", "Ge", "Si", "Si", "Ge", "Si", "Si", "Si", "Si", "Si", "Ge", "Si", "Si", "Si", "Si", "Si", "Si", "Si", "Si", "Si", "Ge", "Ge", "Si", "Si", "Si", "Ge", "Ge", "Ge", "Si", "Si", "Ge", "Ge", "Ge", "Ge", "Ge", "Ge", "Si", "Ge", "Ge", "Si", "Ge", "Si", "Ge", "Ge", "Si", "Ge", "Si", "Si", "Ge", "Ge", "Si", "Ge", "Ge", "Si", "Si", "Si", "Si", "Ge", "Ge", "Ge", "Ge", "Ge", "Ge", "Si", "Ge", "Si", "Ge", "Si", "Ge", "Ge", "Si"], "positions_A": [[-0.001, 0.01, 0.703], [1.99, 7.913, 2.014], [2.01, 1.978, 3.329], [0.002, 1.969, 4.667], [0.004, 7.894, 6.098], [1.984, 0.025, 7.449], [1.983, 1.979, 8.775], [0.011, 1.977, 10.112], [0.03, 3.95, 0.664], [1.986, 3.959, 2.007], [1.983, 5.937, 3.351], [0.034, 5.942, 4.703], [0.028, 3.973, 6.067], [2.008, 3.931, 7.426], [1.988, 5.935, 8.783], [7.897, 5.938, 10.14], [3.957, -0.021, 0.68], [5.923, 0.015, 2.008], [5.902, 1.961, 3.347], [3.953, 1.997, 4.694], [3.952, 0.008, 6.075], [5.931, 7.911, 7.466], [5.932, 1.958, 8.801], [3.947, 1.973, 10.117], [3.926, 3.978, 0.64], [5.927, 3.941, 1.983], [5.931, 5.955, 3.388], [3.922, 5.918, 4.724], [3.931, 3.95, 6.048], [5.906, 3.961, 7.442], [5.929, 5.957, 8.809], [3.976, 5.941, 10.147], [0.005, 0.008, 11.462], [1.986, 7.909, 12.796], [2.006, 1.975, 14.11], [0.01, 1.943, 15.467], [0.023, 3.95, 11.443], [1.982, 3.961, 12.793], [1.981, 5.938, 14.14], [0.028, 5.965, 15.489], [3.952, 0.005, 11.459], [5.929, 0.027, 12.774], [5.909, 1.944, 14.146], [3.947, 1.971, 15.479], [3.935, 3.953, 11.44], [5.933, 3.929, 12.788], [5.933, 5.971, 14.159], [3.93, 5.941, 15.506], [0.029, 7.891, 16.859], [1.986, 7.913, 18.183], [1.983, 1.942, 19.585], [7.887, 1.97, 20.987], [7.909, 0.004, 22.448], [1.995, 0.025, 23.792], [2.015, 1.974, 25.136], [0.035, 1.944, 26.515], [7.913, 3.978, 16.833], [2.012, 3.958, 18.208], [2.014, 5.972, 19.598], [0.014, 5.943, 21.011], [0.026, 3.951, 22.419], [1.991, 3.931, 23.796], [2.009, 5.939, 25.142], [7.89, 5.972, 26.522], [3.927, 0.005, 16.831], [5.928, 0.016, 18.198], [5.93, 1.971, 19.596], [3.983, 1.965, 20.986], [3.96, 7.89, 22.411], [5.918, 7.885, 23.8], [5.9, 1.945, 25.165], [3.924, 1.972, 26.537], [3.955, 3.95, 16.802], [5.899, 3.939, 18.222], [5.902, 5.94, 19.636], [3.944, 5.947, 21.013], [3.929, 3.978, 22.381], [5.922, 3.988, 23.804], [5.904, 5.97, 25.171], [3.977, 5.944, 26.542], [0.025, 7.915, 27.923], [1.991, 7.904, 29.232], [1.988, 1.945, 30.618], [7.901, 1.97, 32.036], [7.908, 3.957, 27.897], [2.017, 3.97, 29.254], [2.015, 5.974, 30.658], [0.008, 5.947, 32.068], [3.932, 0.004, 27.874], [5.923, 0.03, 29.256], [5.925, 1.972, 30.665], [3.969, 1.964, 32.051], [3.961, 3.955, 27.85], [5.895, 3.929, 29.282], [5.902, 5.943, 30.679], [3.952, 5.95, 32.072]]}, "run_times": ["r²SCAN+rVV10 relaxation of a strained layer in VASP, 2 runs (32 atoms): 1,077 to 1,113 s each on 16 vCPUs (AMD EPYC).", "r²SCAN and HSE06 levels of a strained layer in VASP, 2 runs (32 atoms): 810 to 2,513 s each on 16 vCPUs (AMD EPYC).", "r²SCAN levels of a strained layer, without and with spin–orbit coupling, in VASP, 2 runs (32 atoms): 360 to 835 s each on 16 vCPUs (AMD EPYC, Intel Xeon).", "r²SCAN relaxation of the superlattice in VASP (96 atoms): 3,010 s on 60 vCPUs (AMD EPYC)."]}